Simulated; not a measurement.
{"formula": "LaRuIn2", "space_group": "Cmcm", "property": "orbital make-up of the electronic states", "method": {"name": "r²SCAN, with Löwdin's projections of the states", "program": "our DFT code", "known_error": "In our tests on 61 crystals, our DFT code and VASP agreed within 0.05 eV on a centre and 1 point on a share nine times in ten, but another choice of orbitals often changes a share by 10 to 60% of itself, and typically moves a centre by 0.1 eV, or by 0.3 for an early metal's d and 0.7 for a metal's p."}, "notes": ["Our DFT code projects the states on free atoms' orbitals, made orthogonal by Löwdin's method, and our own script averages over energy, so counts and shares are approximate.", "A shell's centre is the mean energy of the middle 80% of its filled states, over all its element's atoms, and its marks are the means around their 10% and 90% points. Its count includes its share of the bonds, so a formally empty shell has one too.", "Energies are from the Fermi level, and states are counted down to −12 eV, or −17 for La 5d, In 5s and In 5p. A shell may have gaps between its marks, so its centre is a mean and needn't be a level. Weight in a distant band can pull a mark far out, and the centre too.", "Densities of states are of both spins, and are converged to about 5%, except beside narrow peaks and in dips. Those at the Fermi level are averaged over about 0.1 eV, so beside a steep edge they take in its tail.", "The rest of the states lies in shells that aren't named, such as most elements' outer s, or in no orbital, as between the atoms. Most metals' empty p shells aren't projected on, so their neighbours' counts and shares take in part of that weight.", "The d shell of La is wide enough to take in part of the neighbours' states, so its weight in the filled states and at the Fermi level can be too high.", "The f shell of La is empty in the free atom, so its count is mixed in from other states, and its weight in the filled states and at the Fermi level depends much on the projection.", "These states are calculated without spin–orbit coupling, which would split In 5p."], "structure": {"cell": {"a": 4.651, "b": 10.085, "c": 7.923}, "sites": [["La", "4c", 0, 0.0504, 0.25], ["Ru", "4c", 0, 0.812, 0.25], ["In", "8f", 0, 0.3472, 0.0468]], "relaxed_in": "r²SCAN", "starting_structure": "a calculated one from the Open Quantum Materials Database"}, "values": {"filled_shells": {"La 5d": {"electrons_per_atom": 2.1, "centre_eV": -2.58, "lower_mark_eV": -6.0, "upper_mark_eV": -0.7}, "La 4f": {"electrons_per_atom": 0.3, "centre_eV": -1.48, "lower_mark_eV": -3.1, "upper_mark_eV": -0.3}, "Ru 4d": {"electrons_per_atom": 7.5, "centre_eV": -1.9, "lower_mark_eV": -3.4, "upper_mark_eV": -0.7}, "In 5s": {"electrons_per_atom": 1.0, "centre_eV": -6.01, "lower_mark_eV": -7.7, "upper_mark_eV": -3.1}, "In 5p": {"electrons_per_atom": 2.0, "centre_eV": -2.68, "lower_mark_eV": -6.5, "upper_mark_eV": -0.6}}, "states_at_the_fermi_level_per_eV_per_atom": 0.4, "mean_states_per_eV_per_atom_in_ranges_from_the_fermi_level": {"−1.5 to 0 eV": 0.82, "−0.3 to 0 eV": 0.48, "0 to 0.3 eV": 0.37, "0 to 1.5 eV": 0.45}, "shares_at_the_fermi_level_percent": {"Ru 4d": 35, "In 5p": 32, "La 5d": 19, "In 5s": 5, "La 4f": 4, "the rest": 5}, "states_at_the_fermi_level_per_eV_per_atom_of_its_element": {"La 5d": 0.31, "La 4f": 0.063, "Ru 4d": 0.57, "In 5s": 0.037, "In 5p": 0.25}}, "ground_state": {"method": "r²SCAN", "program": "our DFT code", "energy_above_hull_meV_per_atom": 0, "magnetic_order": "none"}, "notes_on_the_results": {"notes": ["Within 1.5 eV of the Fermi level the density of states, per eV and atom and averaged over about 0.1 eV, is highest (1.15) at −0.95 eV. Within 1.5 eV of the Fermi level it is lowest (0.29) at +0.40 eV."]}, "run_times": {"this_property": ["Our DFT code, r²SCAN single point with density of states (8 atoms, 405 k-points, 2,304-point k-mesh for the density of states): 29 s on 16 vCPUs (AMD EPYC)."]}}